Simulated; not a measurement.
{"formula": "Ti2V2Ga", "space_group": "C2/m", "property": "orbital make-up of the electronic states", "method": {"name": "r²SCAN, with Löwdin's projections of the states", "program": "our DFT code", "known_error": "In our tests on 61 crystals, our DFT code and VASP agreed within 0.05 eV on a centre and 1 point on a share nine times in ten, but another choice of orbitals often changes a share by 10 to 60% of itself, and typically moves a centre by 0.1 eV, or by 0.3 for an early metal's d and 0.7 for a metal's p."}, "notes": ["Our DFT code projects the states on free atoms' orbitals, made orthogonal by Löwdin's method, and our own script averages over energy, so counts and shares are approximate.", "A shell's centre is the mean energy of the middle 80% of its filled states, over all its element's atoms, and its marks are the means around their 10% and 90% points. Its count includes its share of the bonds, so a formally empty shell has one too.", "Energies are from the Fermi level, and states are counted down to −17 eV. A shell may have gaps between its marks, so its centre is a mean and needn't be a level. Weight in a distant band can pull a mark far out, and the centre too.", "Densities of states are of both spins, and are converged to about 5%, except beside narrow peaks and in dips. Those at the Fermi level are averaged over about 0.1 eV, so beside a steep edge they take in its tail.", "The rest of the states lies in shells that aren't named, such as most elements' outer s, or in no orbital, as between the atoms. Most metals' empty p shells aren't projected on, so their neighbours' counts and shares take in part of that weight.", "The remaining notes are on the crystal's structure and ground state.", "r²SCAN can give a metal moments that are too large, or that the real one lacks, and can choose the wrong order."], "structure": {"cell": {"a": 13.072, "b": 4.194, "c": 2.807, "beta": 93.21}, "sites": [["Ti", "4i", 0.3926, 0, 0.5399], ["V", "4i", 0.2062, 0, 0.8479], ["Ga", "2a", 0, 0, 0]], "relaxed_in": "r²SCAN", "starting_structure": "a calculated one from the Alexandria database"}, "values": {"filled_shells": {"Ti 3d": {"electrons_per_atom": 2.9, "centre_eV": -1.62, "lower_mark_eV": -3.5, "upper_mark_eV": -0.4}, "V 3d": {"electrons_per_atom": 3.9, "centre_eV": -1.54, "lower_mark_eV": -2.8, "upper_mark_eV": -0.5}, "Ga 4s": {"electrons_per_atom": 1.2, "centre_eV": -6.89, "lower_mark_eV": -8.8, "upper_mark_eV": -3.2}, "Ga 4p": {"electrons_per_atom": 2.7, "centre_eV": -2.89, "lower_mark_eV": -6.2, "upper_mark_eV": -0.9}}, "states_at_the_fermi_level_per_eV_per_atom": 0.62, "mean_states_per_eV_per_atom_in_ranges_from_the_fermi_level": {"−1.5 to 0 eV": 1.1, "−0.3 to 0 eV": 0.76, "0 to 0.3 eV": 0.85, "0 to 1.5 eV": 1.0}, "shares_at_the_fermi_level_percent": {"Ti 3d": 47, "V 3d": 38, "Ga 4p": 5, "Ga 4s": 1, "the rest": 10}, "states_at_the_fermi_level_per_eV_per_atom_of_its_element": {"Ti 3d": 0.73, "V 3d": 0.59, "Ga 4s": 0.022, "Ga 4p": 0.15}}, "ground_state": {"method": "r²SCAN", "program": "our DFT code", "energy_above_hull_meV_per_atom": 89, "magnetic_order": "antiferromagnetic"}, "notes_on_the_results": {"notes": ["Within 1.5 eV of the Fermi level the density of states, per eV and atom and averaged over about 0.1 eV, is highest (1.61) at −1.25 eV. It stays above half of that from −2.68 to −0.58 eV, which reaches beyond those 1.5 eV. Within 1.5 eV of the Fermi level it is lowest (0.62) at −0.05 eV."]}, "run_times": {"this_property": ["Our DFT code, r²SCAN single point with density of states (10 atoms, 567 k-points, 3,468-point k-mesh for the density of states, spin-polarised): 2.4 min on 16 vCPUs (Intel Xeon)."]}}